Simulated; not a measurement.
{"formula": "ZnS", "space_group": "P6_3mc", "property": "infrared spectrum", "method": {"name": "r²SCAN, from the harmonic vibrations at Γ and the Born charges", "program": "dft", "known_error": "In our tests of r²SCAN on 200 measured infrared and Raman lines of 41 crystals, half of the frequencies were within 1.6% and nine in ten within 7%, soft ones worst, but no intensity was compared with a measurement."}, "notes": ["By symmetry, the optical modes are 10E2, seen in Raman spectra alone; 9A1 + 9E1, seen in both Raman and infrared spectra; and 10B1, seen in neither.", "Only a few kinds of bond are examined in naming a mode's motion, so it may also stretch others.", "The lines are at their harmonic, transverse frequencies. Stability away from Γ wasn't calculated. Intensities are areas, averaged over directions and for a mole of the formula as it's written. A relative one has the largest as 100, and is null where symmetry forbids the line. Brackets give the direction of the field that is absorbed. Only the main shares of the kinetic energy are given.", "The remaining notes are on the crystal's structure and ground state.", "The gap in r²SCAN is typically 20 to 30% too narrow, by our tests."], "structure": {"cell": {"a": 3.811, "c": 31.137}, "sites": [["Zn", "2a", 0, 0, 0], ["Zn", "2a", 0, 0, 0.2002], ["Zn", "2b", "1/3", "2/3", 0.1001], ["Zn", "2b", "1/3", "2/3", 0.4001], ["Zn", "2b", "1/3", "2/3", 0.8001], ["S", "2a", 0, 0, 0.0749], ["S", "2a", 0, 0, 0.2751], ["S", "2b", "1/3", "2/3", 0.1752], ["S", "2b", "1/3", "2/3", 0.475], ["S", "2b", "1/3", "2/3", 0.8751]], "relaxed_in": "r²SCAN", "starting_structure": "a measured one from the Crystallography Open Database"}, "values": {"infrared_active_lines": 18, "strongest_line_cm-1": 273, "its_intensity_km_per_mol": 352, "total_intensity_km_per_mol": 536, "highest_polar_longitudinal_frequency_cm-1": 342, "lines": [{"frequency_cm-1": 28, "symmetry": "E2", "relative_intensity": null, "raman_active": true, "kinetic_energy": "Zn 68%, S 32%"}, {"frequency_cm-1": 28, "symmetry": "E2", "relative_intensity": null, "raman_active": true, "kinetic_energy": "Zn 68%, S 32%"}, {"frequency_cm-1": 50, "symmetry": "E1 (⊥ c)", "relative_intensity": 0, "raman_active": true, "kinetic_energy": "Zn 71%, S 29%"}, {"frequency_cm-1": 50, "symmetry": "E1 (⊥ c)", "relative_intensity": 0, "raman_active": true, "kinetic_energy": "Zn 71%, S 29%"}, {"frequency_cm-1": 62, "symmetry": "B1", "relative_intensity": null, "raman_active": false, "kinetic_energy": "Zn 69%, S 31%"}, {"frequency_cm-1": 63, "symmetry": "B1", "relative_intensity": null, "raman_active": false, "kinetic_energy": "Zn 69%, S 31%"}, {"frequency_cm-1": 63, "symmetry": "E2", "relative_intensity": null, "raman_active": true, "kinetic_energy": "Zn 73%, S 27%"}, {"frequency_cm-1": 64, "symmetry": "E2", "relative_intensity": null, "raman_active": true, "kinetic_energy": "Zn 73%, S 27%"}, {"frequency_cm-1": 70, "symmetry": "E1 (⊥ c)", "relative_intensity": 0, "raman_active": true, "kinetic_energy": "Zn 75%, S 25%"}, {"frequency_cm-1": 70, "symmetry": "E1 (⊥ c)", "relative_intensity": 0, "raman_active": true, "kinetic_energy": "Zn 75%, S 25%"}, {"frequency_cm-1": 72, "symmetry": "E2", "relative_intensity": null, "raman_active": true, "kinetic_energy": "Zn 76%, S 24%"}, {"frequency_cm-1": 118, "symmetry": "A1 (∥ c)", "relative_intensity": 0, "raman_active": true, "kinetic_energy": "Zn 75%, S 25%"}, {"frequency_cm-1": 119, "symmetry": "A1 (∥ c)", "relative_intensity": 0, "raman_active": true, "kinetic_energy": "Zn 75%, S 25%"}, {"frequency_cm-1": 161, "symmetry": "B1", "relative_intensity": null, "raman_active": false, "kinetic_energy": "Zn 84%, S 16%"}, {"frequency_cm-1": 162, "symmetry": "B1", "relative_intensity": null, "raman_active": false, "kinetic_energy": "Zn 84%, S 16%"}, {"frequency_cm-1": 187, "symmetry": "A1 (∥ c)", "relative_intensity": 0, "raman_active": true, "kinetic_energy": "Zn 93%"}, {"frequency_cm-1": 188, "symmetry": "A1 (∥ c)", "relative_intensity": 0, "raman_active": true, "kinetic_energy": "Zn 93%"}, {"frequency_cm-1": 196, "symmetry": "B1", "relative_intensity": null, "raman_active": false, "kinetic_energy": "Zn 97%"}, {"frequency_cm-1": 273, "symmetry": "A1 (∥ c)", "relative_intensity": 51, "raman_active": true, "kinetic_energy": "S 67%, Zn 33%", "motion": "stretches Zn–S"}, {"frequency_cm-1": 273, "symmetry": "E1 (⊥ c)", "relative_intensity": 100, "raman_active": true, "kinetic_energy": "S 67%, Zn 33%", "motion": "stretches Zn–S"}, {"frequency_cm-1": 274, "symmetry": "E2", "relative_intensity": null, "raman_active": true, "kinetic_energy": "S 68%, Zn 32%", "motion": "stretches Zn–S"}, {"frequency_cm-1": 275, "symmetry": "E2", "relative_intensity": null, "raman_active": true, "kinetic_energy": "S 68%, Zn 32%", "motion": "stretches Zn–S"}, {"frequency_cm-1": 277, "symmetry": "E1 (⊥ c)", "relative_intensity": 0, "raman_active": true, "kinetic_energy": "S 71%, Zn 29%", "motion": "stretches Zn–S"}, {"frequency_cm-1": 279, "symmetry": "E1 (⊥ c)", "relative_intensity": 0, "raman_active": true, "kinetic_energy": "S 71%, Zn 29%", "motion": "stretches Zn–S"}, {"frequency_cm-1": 281, "symmetry": "E2", "relative_intensity": null, "raman_active": true, "kinetic_energy": "S 73%, Zn 27%", "motion": "stretches Zn–S"}, {"frequency_cm-1": 284, "symmetry": "E2", "relative_intensity": null, "raman_active": true, "kinetic_energy": "S 74%, Zn 26%", "motion": "stretches Zn–S"}, {"frequency_cm-1": 285, "symmetry": "E1 (⊥ c)", "relative_intensity": 0, "raman_active": true, "kinetic_energy": "S 75%, Zn 25%", "motion": "stretches Zn–S"}, {"frequency_cm-1": 287, "symmetry": "E1 (⊥ c)", "relative_intensity": 0, "raman_active": true, "kinetic_energy": "S 75%, Zn 25%", "motion": "stretches Zn–S"}, {"frequency_cm-1": 288, "symmetry": "E2", "relative_intensity": null, "raman_active": true, "kinetic_energy": "S 75%, Zn 25%", "motion": "stretches Zn–S"}, {"frequency_cm-1": 338, "symmetry": "A1 (∥ c)", "relative_intensity": 0, "raman_active": true, "kinetic_energy": "S 93%", "motion": "stretches Zn–S"}, {"frequency_cm-1": 338, "symmetry": "B1", "relative_intensity": null, "raman_active": false, "kinetic_energy": "S 96%", "motion": "stretches Zn–S"}, {"frequency_cm-1": 338, "symmetry": "A1 (∥ c)", "relative_intensity": 0, "raman_active": true, "kinetic_energy": "S 92%", "motion": "stretches Zn–S"}, {"frequency_cm-1": 338, "symmetry": "B1", "relative_intensity": null, "raman_active": false, "kinetic_energy": "S 84%, Zn 16%", "motion": "stretches Zn–S"}, {"frequency_cm-1": 339, "symmetry": "B1", "relative_intensity": null, "raman_active": false, "kinetic_energy": "S 85%, Zn 15%", "motion": "stretches Zn–S"}, {"frequency_cm-1": 340, "symmetry": "A1 (∥ c)", "relative_intensity": 0, "raman_active": true, "kinetic_energy": "S 75%, Zn 25%", "motion": "stretches Zn–S"}, {"frequency_cm-1": 340, "symmetry": "A1 (∥ c)", "relative_intensity": 0, "raman_active": true, "kinetic_energy": "S 76%, Zn 24%", "motion": "stretches Zn–S"}, {"frequency_cm-1": 342, "symmetry": "B1", "relative_intensity": null, "raman_active": false, "kinetic_energy": "S 69%, Zn 31%", "motion": "stretches Zn–S"}, {"frequency_cm-1": 342, "symmetry": "B1", "relative_intensity": null, "raman_active": false, "kinetic_energy": "S 70%, Zn 30%", "motion": "stretches Zn–S"}]}, "measured": ["Measured on ZnS (zincblende, F-43m): zone-centre LO phonon 352 cm⁻¹ (298 K).", "Measured on ZnS (phase not stated): zone-centre LO phonon 44 meV.", "Measured on ZnS (phase not stated): zone-centre LO phonon 351 cm⁻¹ (Raman scattering)."], "ground_state": {"method": "r²SCAN", "program": "dft", "energy_above_hull_meV_per_atom": 0, "magnetic_order": "none"}, "notes_on_the_results": {"notes": ["The Born charges, as means over directions and each element's atoms, are 1.98 for Zn and −1.98 for S."]}, "run_times": {"this_property": ["r²SCAN DFPT Γ-point phonons, permittivity and Born charges with their ground state (20 atoms, 49 k-points, further k-points of its own for the field's response): 92 s on 16 vCPUs (AMD EPYC)."]}}